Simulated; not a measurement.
{"formula": "CaLa2ScSe4", "space_group": "P2/m", "property": "Bader charges", "method": {"name": "r²SCAN+rVV10, with Bader's analysis of the density", "program": "our DFT code", "known_error": "In our tests on over 100 crystals, our DFT code's and VASP's mean charges of an element differed by 0.01 e in the median, and by about 0.3 e at most, in perchlorates, where our DFT code's match a calculation with all the electrons."}, "notes": ["A Bader charge is not an oxidation state: in a salt it's usually smaller, and in an alloy it also counts how the atoms share the space.", "Our own script averages the atoms' charges, and gives any maximum of the density on a bond between two like atoms of a non-metal or metalloid to those atoms.", "Electrons between the atoms, as in an electride, count as an atom's unless the density has a maximum there."], "values": {"mean_charges_e": {"Ca": 1.42, "La": 1.51, "Sc": 1.64, "Se": -1.52}, "mean_basin_volumes_Å3": {"Ca": 13.2, "La": 23.5, "Sc": 12.2, "Se": 32.5}}, "structure": {"cell": {"a": 7.155, "b": 4.124, "c": 7.253, "beta": 109.06}, "sites": [["Ca", "1a", 0, 0, 0], ["La", "1f", 0, 0.5, 0.5], ["La", "1g", 0.5, 0, 0.5], ["Sc", "1e", 0.5, 0.5, 0], ["Se", "2m", 0.2671, 0, 0.7777], ["Se", "2n", 0.2516, 0.5, 0.2279]], "relaxed_in": "r²SCAN+rVV10", "starting_structure": "a calculated one from the Alexandria database"}, "ground_state": {"method": "r²SCAN+rVV10", "program": "our DFT code", "energy_above_hull_meV_per_atom": 65, "magnetic_order": "none"}, "run_times": {"this_property": ["Our DFT code, r²SCAN+rVV10 single point with Bader charges (8 atoms, 420 k-points): 14 s on 16 vCPUs (AMD EPYC)."]}}